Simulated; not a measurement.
{"formula": "KNiOs2O8", "space_group": "C2/m", "property": "Mössbauer parameters", "of": {"nucleus": "189Os"}, "method": {"name": "r²SCAN", "program": "dft", "known_error": "These runs use the DFT code's usual PAW data, as the ground state did."}, "notes": ["The parameters are for atoms at rest. Velocities are for the γ ray of 36.2 keV. They are calculated without the U, on the structure and in the magnetic order that r²SCAN+U gave. The coupling is eQVzz, for the ground level's tabulated quadrupole moment Q of +860 mb (Stone, IAEA, INDC(NDS)-0833, 2021).", "The hyperfine field rests on the calculated magnetic order, leaves out its orbital and dipolar parts, which can be as large, and isn't given as a value. It has hardly been tested at this nucleus, and may be several times off.", "The isomer shift is against a source of ¹⁸⁹Ir, from the density at the nucleus by a straight line that is fitted to the measured shifts of 5 sites. So few sites, none of them in an alloy, make the known error itself unsure, and three of them are complex ions, which we calculated in salts of our own choice. We haven't compared this nucleus's calculated couplings with measured ones.", "Spin–orbit coupling is left out, which can move the gradients at and beside Os. In our tests it moved some heavy elements' by next to nothing, and Bi's in Bi₂Se₃ by over half.", "The gradients are those of the magnetic state, whose order, uneven filling of the orbitals or slight distortion can give a site a gradient or an asymmetry that the structure's symmetry forbids.", "The gradient at Os depends on how its open d shell is filled, which spin–orbit coupling, left out here, can change. In our tests on four salts of Fe with nearly degenerate d orbitals, the splittings were mostly 1.6 to 3 times too large.", "The remaining notes are on the crystal's structure and ground state.", "The magnetic orders were compared without spin–orbit coupling, which is strong on Os, and can change which is lowest.", "r²SCAN+U can choose the wrong magnetic order, or give one to a crystal that really has none."], "caution": "The crystal's structure or ground state is in some doubt; see the notes after the results.", "structure": {"cell": {"a": 8.074, "b": 6.146, "c": 7.015, "beta": 109.18}, "sites": [["K", "2a", 0, 0, 0], ["Ni", "2c", 0, 0, 0.5], ["Os", "4i", 0.4454, 0, 0.7546], ["O", "4i", 0.2499, 0, 0.5383], ["O", "4i", 0.3424, 0, 0.9486], ["O", "8j", 0.0362, 0.2509, 0.713]], "relaxed_in": "r²SCAN+U (U = 2.4 eV on Ni)", "starting_structure": "a calculated one from the Alexandria database"}, "values": {"sites": {"Os": {"isomer_shift_mm_per_s": -1.69, "quadrupole_coupling_mm_per_s": -7.63, "Vzz_1e21_V_per_m2": -10.7, "asymmetry": 0.51, "Vzz_axis": "towards a neighbouring O", "contact_hyperfine_field_T": null}}}, "ground_state": {"method": "r²SCAN+U", "program": "dft", "energy_above_hull_meV_per_atom": 97, "magnetic_order": "antiferromagnetic"}, "notes_on_the_results": {"notes": ["At Os the calculation gives a contact hyperfine field of size 58.3 T.", "By Löwdin's projections in the DFT code, Os's d orbitals hold 5.62 electrons, and dxy + dx²−y² − (dxz + dyz)/2 − dz² is −0.27, with z along the axis of Vzz. These counts move charge from anions to cations, so they compare only between sites with like neighbours, and to about 0.03 electron. A positive imbalance makes Vzz more positive, but uneven p orbitals, which aren't counted, often outweigh it.", "The remaining notes are on the crystal's structure and ground state.", "The electrons with a U may settle in several states, and this is the lowest that a search found in this cell.", "The crystal comes out as a metal with its U, which suits insulators: a U favours moments, and an order of charges or orbitals that would open a gap can be missed.", "Spin–orbit coupling takes the ground state's density of states at the Fermi level from 0.15 to 0.18 per eV per atom."]}, "run_times": {"this_property": ["r²SCAN single point with electric field gradients (24 atoms, 676 k-points, spin-polarised): 2.9 min on 16 vCPUs (Intel Xeon).", "r²SCAN single point with electric field gradients on a coarser k-mesh as a check (24 atoms, 300 k-points, spin-polarised): 87 s on 16 vCPUs (Intel Xeon).", "r²SCAN single point (24 atoms, 30 k-points, spin-polarised): 1.7 min on 4 vCPUs (Intel Xeon).", "r²SCAN single point, 2 runs (24 atoms, 300 k-points, spin-polarised): 1.9 to 2.1 min each on 16 vCPUs (Intel Xeon).", "Together these used 2.3 vCPU-hours."]}}